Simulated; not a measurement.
{"formula": "BeSiAsP", "space_group": "I2_12_12_1", "property": "point defect", "of": {"defect": "As vacancy"}, "method": {"name": "r²SCAN supercell at one k-point, searched from several starting structures in PBEsol, corrected for its size, and set against HSE06's band edges", "program": "VASP 6.6.1, with our DFT code for the band edges and the permittivity, and pydefect 0.10.1 for the correction", "known_error": "Seven anion vacancies' levels were 0.6 eV from measured ones on average; formation energies were 0.5 eV off for Schottky and Frenkel pairs, nearly all in halides, and a like calculation of neutral oxygen vacancies was 0.8 eV off."}, "notes": ["Charges from +3 to −1 were calculated, in a supercell of 48 atoms whose images lie 9.8 Å apart. There, at one mean-value k-point, away from Γ, VASP relaxed twelve defect structures with PBEsol, and then, with r²SCAN, the best at each charge that the defect held. A relaxation stops, often at its first step in the second functional, once it is predicted to gain under 4 meV more in the first or 8 meV in the second, and that gain is counted. One that runs out of steps may have up to 50 meV left. The size correction (after Kumagai and Oba) uses a static permittivity of 10.1 to 10.5 by axis.", "The remaining notes are on the crystal's structure and ground state.", "The gap in r²SCAN is typically 20 to 30% too narrow, by our tests."], "caution": "Some of these results are doubtful; see the notes after them.", "values": {"host_band_gap_eV": 1.53, "stable_charges": [1, 0, -1], "transition_levels": [{"charges": "+1/0", "above_valence_band_eV": 0.84, "below_conduction_band_eV": 0.68}, {"charges": "0/-1", "above_valence_band_eV": 1.42, "below_conduction_band_eV": 0.11}], "formation_energy_with_fermi_level_at_valence_band_top_eV": {"+1": 1.74, "0": 2.59, "-1": 4.0}, "formation_energy_with_fermi_level_in_mid_gap_eV": 2.5, "growth_for_these_energies": {"favours_the_defect": "most", "chemical_potentials_from_elements_at_0_K_eV": {"As": -0.59}, "in_equilibrium_with": ["the phases into which the crystal would decompose, in its place", "elemental Be", "elemental Si", "solid BeSiAs₂ from the Materials Project"]}, "opposite_growth": {"chemical_potentials_from_elements_at_0_K_eV": {"As": 0.0}, "in_equilibrium_with": ["the phases into which the crystal would decompose, in its place", "elemental As"], "adds_to_formation_energy_eV": 0.59}, "unpaired_electrons": {"+1": 0, "0": 1, "-1": 0}, "capture_of_a_carrier": {"charge_before": 0, "captures": "hole", "zero_phonon_line_eV": 0.84, "relaxation_energy_eV": 0.18, "mean_phonon_energy_meV": 37, "huang_rhys_factor": 4.9, "classical_barrier_to_nonradiative_capture_eV": 0.62, "emission_peak_if_radiative_eV": 0.67, "emission_width_at_300_K_eV": 0.24}}, "structure": {"cell": {"a": 5.221, "b": 5.233, "c": 10.416}, "sites": [["Be", "4c", 0, 0.25, 0.119], ["Si", "4c", 0, 0.25, 0.6213], ["As", "4a", 0.7692, 0, 0.25], ["P", "4b", 0.25, 0.0107, 0]], "relaxed_in": "r²SCAN", "starting_structure": "a calculated one from the Open Quantum Materials Database"}, "ground_state": {"method": "r²SCAN", "program": "our DFT code", "energy_above_hull_meV_per_atom": 8, "magnetic_order": "none"}, "notes_on_the_results": {"notes": ["Aligned by the mean electrostatic potential, HSE06's valence-band top lies 0.27 eV below r²SCAN's, and its conduction-band bottom 0.09 eV above r²SCAN's, whose gap is 1.17 eV with the supercell's settings. Unless it is said below, a deep level stays put while those edges move, so its depth changes by that edge's shift.", "At a charge of +1, its 2 nearest Be (at first 2.24 Å away) move about 0.25 Å outwards, and its 2 nearest Si (at first 2.34 Å away) move about 0.2 Å inwards. At a charge of 0, with one unpaired electron and 53% of the atoms' spin on two Si, its 2 nearest Be (at first 2.24 Å away) move about 0.15 Å outwards, and its 2 nearest Si (at first 2.34 Å away) move about 0.25 Å inwards. At a charge of −1, its 2 nearest Be (at first 2.24 Å away) move about 0.2 Å inwards, and its 2 nearest Si (at first 2.34 Å away) move about 0.35 Å inwards.", "These energies put the crystal 8 meV per atom above its competing phases of other formulas, which is within the functional's error, so it is taken as level with them, which narrows the chemical potentials' range or fixes them.", "At a charge of 0 the defect can capture a hole from the valence-band top, which frees 0.84 eV. The atoms then move, by 2.0 amu^½ Å in mass-weighted distance, and give 0.18 eV to phonons, so the emission peaks at 0.67 eV. By the forces that set off that motion, the phonons' mean energy is 37 meV, and so the Huang–Rhys factor is 4.9. That makes the band 0.19 eV wide at half its height in the cold, and 0.24 eV at 300 K. The two states' parabolas cross 0.62 eV up, which is the classical barrier to capture without light. Any error in HSE06's gap passes into these energies. Stiff modes rule the phonons' mean energy, so the Huang–Rhys factor is a lower bound. In our tests in GaN, this method's emission peaks were 0.15 to 0.9 eV too low.", "The level (0/−1) lies so near the conduction-band bottom that the charge −1 may not be stable.", "Another form of this crystal is 5 meV per atom lower, so this one may be unstable to a distortion that this supercell can't hold."]}, "run_times": {"this_property": ["Our DFT code, r²SCAN single point (8 atoms, 72 k-points): 6 s on 4 vCPUs (AMD EPYC).", "Our DFT code, HSE06 single point with band energies, 2 runs (8 atoms, 5×5×5 k-mesh): 47 s (bands at 2 k-points) and 49 s (bands at 1 k-point) on 16 vCPUs (AMD EPYC).", "Our DFT code, r²SCAN single point with band energies (8 atoms, 128 k-points, bands at 4 k-points): 9 s on 4 vCPUs (AMD EPYC).", "Our DFT code, r²SCAN DFPT Γ-point phonons, permittivity and Born charges with their ground state (8 atoms, 144 k-points, 9×9×9 k-mesh for the density and further k-points of its own for the field's response): 36 s on 16 vCPUs (AMD EPYC).", "pydefect, finite-size charge corrections, 13 runs: 1 to 2 s each on 4 vCPUs (AMD EPYC), summing to 25 s.", "Its runs, timed or not, include those on the perfect crystal, and any on an element, but not those behind its hull of competing phases."]}}